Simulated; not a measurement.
{"formula": "PtNb4S8", "space_group": "P6_3/mmc", "property": "relaxed structure and formation energy", "method": {"name": "r²SCAN", "program": "dft", "known_error": "On compounds other than oxides and halides in our tests, it missed measured formation enthalpies by 0.06 eV per atom and volumes by 1.6% on average. Its competing phases and elements may have used any of our builds. Put on one zero, their energies agreed within 0.13 meV per atom in nine of ten, but about one magnetic run in fifty ended in another state."}, "notes": ["A learned potential took the relaxation's first steps, and DFT finished it. No distortion of lower symmetry was looked for, except any that an order of spins or orbitals brings, so the crystal may be unstable against one.", "The values with spin–orbit coupling rest on a further run, with no atom moved. All the others leave it out.", "The hull is built from a list of measured and predicted phases of these elements, in the same method. Most of those were relaxed by a learned potential and then loosely by DFT, which in a few left the potential's cell as it was.", "In our tests the cohesive energies of 22 transition metals missed by 0.4 eV per atom on average, and a compound carries its elements' errors in proportion.", "The states at the Fermi level are averaged over about 0.1 eV.", "A label such as Nb1 counts that element's sites, in the structure's order.", "The formation energy is relative to fcc Pt, bcc Nb and orthorhombic S₈.", "Our list of phases has no other structure of this formula, so none was compared."], "structure": {"cell": {"a": 6.716, "c": 12.123}, "sites": [["Pt", "2a", 0, 0, 0], ["Nb", "2b", 0, 0, 0.25], ["Nb", "6h", 0.4915, 0.983, 0.25], ["S", "4f", "1/3", "2/3", 0.1163], ["S", "12k", 0.1681, 0.3362, 0.6239]], "relaxed_in": "r²SCAN", "before_relaxation": {"source": "a guess, made by putting other elements into another crystal's structure, and relaxing or resizing it with learned potentials", "space_group": "P6_3/mmc", "cell": {"a": 6.722, "c": 12.145}, "sites": [["Pt", "2a", 0, 0, 0], ["Nb", "2b", 0, 0, 0.25], ["Nb", "6h", 0.4912, 0.9824, 0.25], ["S", "4f", "1/3", "2/3", 0.1163], ["S", "12k", 0.1681, 0.3362, 0.6241]]}}, "values": {"formation_energy_eV_per_atom": -1.143, "energy_above_hull_meV_per_atom": 33, "cohesive_energy_eV_per_atom": 5.38, "band_gap_eV": 0.0, "states_at_fermi_level_per_eV_per_atom": 0.44, "unenhanced_sommerfeld_coefficient_mJ_per_K2_per_mol_of_atoms": 1.03, "density_g_per_cm3": 5.77, "volume_Å3_per_atom": 18.21, "magnetic_order": "none", "formation_energy_with_spin_orbit_eV_per_atom": -1.141, "band_gap_with_spin_orbit_eV": 0.0, "states_at_fermi_level_with_spin_orbit_per_eV_per_atom": 0.43, "dimensions_of_bonding": 3, "is_polar": false, "nearest_neighbours_Å": {"Nb–S": 2.45, "Pt–S": 2.47}, "neighbours": {"Pt": "6 S at 2.47 Å and 2 Nb at 3.03 Å [PtS₆ octahedron, angles 87 to 93°]", "Nb1": "6 S at 2.48 Å, 2 Pt at 3.03 Å and 6 Nb at 3.36 Å [NbS₆ trigonal prism]", "Nb2": "6 S (2 at 2.45 and 4 at 2.50 Å) and 4 Nb (2 at 3.19 and 2 at 3.36 Å) [NbS₆ trigonal prism]", "S1": "3 Nb at 2.45 Å", "S2": "1 Pt at 2.47 Å and 3 Nb (1 at 2.48 and 2 at 2.50 Å)"}, "lowest_mixture_of_other_formulas": [{"formula": "Nb3S5", "space_group": "P1", "share_of_atoms": 0.739, "formation_energy_eV_per_atom": -1.31, "structure_is_from": "the Materials Project"}, {"formula": "Nb2Pt3S8", "space_group": "Pbam", "share_of_atoms": 0.2, "formation_energy_eV_per_atom": -0.875, "structure_is_by_analogy": true}, {"formula": "PtS", "space_group": "P4_2/mmc", "share_of_atoms": 0.061, "formation_energy_eV_per_atom": -0.546, "structure_is_from": "the Materials Project"}], "energy_above_that_mixture_meV_per_atom": 33}, "notes_on_the_results": {"notes": ["Through its 6 S, Pt shares faces with 2 Nb, and corners with 12 Nb. Through its 6 S, Nb1 shares faces with 2 Pt, and edges with 6 Nb. Through its 6 S, Nb2 shares edges with 6 Nb, and corners with 4 Pt.", "The relaxed crystal is itself among the listed phases, one built by analogy with a form of NiNb₄S₈.", "No lower state came from starting with parallel or opposed spins."]}, "run_times": {"relaxation_and_ground_state": ["The learned potential PET-MAD, first guess at the structure, which DFT may not use (26 atoms): 12 s on 4 vCPUs (AMD EPYC).", "r²SCAN single point, 4 runs (26 atoms): from 20 s (81 k-points, light settings) to 44 s (108 k-points, light settings) on 4 vCPUs (Intel Xeon), summing to 2.2 min.", "r²SCAN single point, 8 runs: from 13 s (26 atoms, 81 k-points, spin-polarised, light settings) to 67 s (52 atoms, 54 k-points, spin-polarised, light settings) on 16 vCPUs, summing to 3.9 min.", "r²SCAN relaxation (26 atoms, 108 k-points, 4 steps): 16 s on 16 vCPUs (Intel Xeon).", "r²SCAN single point with band energies (26 atoms, 144 k-points, bands at 64 k-points): 30 s on 16 vCPUs (Intel Xeon).", "r²SCAN single point with density of states (26 atoms, 75 k-points, 600-point k-mesh for the density of states): 13 s on 16 vCPUs (Intel Xeon).", "r²SCAN+SOC single point with density of states (26 atoms, 75 k-points, 600-point k-mesh for the density of states): 44 s on 16 vCPUs (AMD EPYC).", "Together these used 1.7 vCPU-hours."]}}